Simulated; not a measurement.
{"formula": "YBiCu2O2S2", "space_group": "P4mm", "property": "surface energy and band edges", "of": {"face": "(1 0 2)", "terminations": ["O, with Cu at 0.08 Å and YS at 0.60 Å beneath it as cut", "Cu, with O at 0.08 Å and S at 0.43 Å beneath it as cut"]}, "method": {"name": "r²SCAN on a slab", "program": "dft"}, "notes": ["The cut breaks 4.6 Cu–S (2.36 to 2.42 Å), 4.6 Y–S (3.07 Å), 2.3 Bi–O (2.27 Å) and 2.3 Y–O (2.26 Å) bonds per nm², besides 4.6 Bi–S (3.23 Å) and 4.6 Cu–Cu (2.71 Å) contacts, for the two new faces together.", "The slab's two sides differ, so its energy and stress are their means, and any pair of numbers is in the order of the terminations.", "The slab is bare and stoichiometric. A learned potential (PET-OMat) chose its cut.", "The values leave out spin–orbit coupling.", "The remaining notes are on the crystal's structure and ground state.", "r²SCAN binds monovalent Cu in oxides too weakly against divalent Cu and the metal, by about 0.1 eV for each Cu atom in our test against measurement. So it makes Cu₂O unstable against CuO and Cu, though the real one is stable.", "r²SCAN puts Cu's and Ag's filled d levels too high, so such a compound's gap is typically 0.6 to 1.1 eV too narrow, and can close.", "With spin–orbit coupling a gap in r²SCAN is usually too narrow, so it needn't be nearer the real one than the gap without."], "caution": "Some of these results are doubtful; see the notes after them.", "structure": {"cell": {"a": 3.826, "c": 8.506}, "sites": [["Y", "1a", 0, 0, 0], ["Bi", "1b", 0.5, 0.5, 0.285], ["Cu", "2c", 0.5, 0, 0.6555], ["O", "2c", 0.5, 0, 0.1411], ["S", "1a", 0, 0, 0.4923], ["S", "1b", 0.5, 0.5, 0.8301]], "relaxed_in": "r²SCAN", "starting_structure": "a calculated one from the Open Quantum Materials Database", "slab": {"atoms": 48, "thickness_A": 17.1, "surface_cell": {"a": 3.83, "b": 11.44, "gamma": 90.0}}}, "values": {"mean_surface_energy_J_per_m2": null, "ionisation_energy_eV": null, "electron_affinity_eV": null}, "ground_state": {"method": "r²SCAN", "program": "dft", "energy_above_hull_meV_per_atom": 25, "magnetic_order": "none"}, "notes_on_the_results": {"notes": ["As cut, the slab has an electric field inside, from a polar cut or from charge that passes between its sides, and it wasn't relaxed. Another termination of this face needn't have one. Such a field tilts a slab's levels, and makes its energy depend on its thickness. So its figures are unreliable, and none is given as a value."], "on_the_method": {"known_error": "None applies, since it gives no value."}}, "run_times": {"this_property": ["The learned potential PET-OMat, first guess at the structure, which DFT may not use (8 atoms): 11 s on 4 vCPUs (AMD EPYC).", "The learned potential PET-OMat, screening and relaxations of candidate slabs, 5 runs (at most 128 atoms): from 33 s (1 face) to 6.3 min (13 faces) on 16 vCPUs, summing to 11 min.", "r²SCAN single point, 24 runs: from 19 s (16 atoms, 800 k-points) to 8.5 min (64 atoms, 60 k-points, cell with vacuum) on 16 vCPUs (Intel Xeon), summing to 47 min.", "r²SCAN single point, 16 runs: from 11 s (8 atoms, 126 k-points) to 2.3 min (8 atoms, 1,725 k-points) on 4 vCPUs (Intel Xeon), summing to 13 min.", "r²SCAN relaxation in a fixed cell, 9 runs (cell with vacuum): from 13 s (24 atoms, 10 k-points, 5 steps) to 11 min (128 atoms, 6 k-points, 12 steps) on 16 vCPUs (Intel Xeon), summing to 23 min.", "r²SCAN single point with band energies, 4 runs (cell with vacuum): from 1.9 min (40 atoms, 32 k-points, bands at 26 k-points) to 9.6 min (128 atoms, 8 k-points, bands at 14 k-points) on 16 vCPUs (Intel Xeon), summing to 21 min.", "r²SCAN single point with band energies, 2 runs (8 atoms, bands at 1 k-point): 10 s (128 k-points) and 10 s (64 k-points) on 4 vCPUs (Intel Xeon).", "HSE06 single point with band energies (8 atoms, 128 k-points, bands at 1 k-point): 19 s on 16 vCPUs (AMD EPYC).", "HSE06 single point, 3 runs (cell with vacuum): from 58 s (24 atoms, 10 k-points) to 9.7 min (40 atoms, 12 k-points) on 16 vCPUs (Intel Xeon), summing to 12 min.", "Together these used 31 vCPU-hours.", "These runs were for 8 cuts of its faces together."]}}